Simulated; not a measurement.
{"formula": "FrTbO2", "space_group": "P6_3/mmc", "property": "effective masses", "method": {"name": "r²SCAN without spin–orbit coupling or phonons, as the bare bands' conductivity masses, averaged over each edge's carriers at 300 K", "program": "Our DFT code and BoltzTraP2 26.3.1", "known_error": "We have no test with 4f electrons in the core, and in our tests against HSE06 with spin–orbit coupling, r²SCAN's mean masses were 8% off for the electrons of 12 semiconductors and 13% off for the holes of nine, which were mostly too light."}, "notes": ["A carrier's mass is the harmonic mean over directions.", "The distance to the next band is the least at one k-point, among the states within 0.1 eV of the edge.", "Spin–orbit coupling on its heavy atoms can change the masses markedly.", "Real 4f levels, which are left out, can lie within the gap, and then take the place of a band edge.", "The remaining notes are on the crystal's structure and ground state.", "Nearly all the compounds of Fr from which the hull is built are copies of like elements' compounds, so a missing competing phase is likelier than usual.", "Tb is calculated as trivalent, with its 4f electrons held in the core, so their moment and levels are left out. Its PAW file is pslibrary's, regenerated with an added f projector that was set by agreement with VASP.", "Tb's filled 4f level can really lie above the anions' bands, and narrow the gap greatly.", "The gap in r²SCAN is usually too narrow, unless a real 4f level lies inside it.", "The ground state's values with spin–orbit coupling are our DFT code's without it, plus the changes that VASP finds in r²SCAN, since our DFT code can't add it with our PAW files that hold 4f electrons in the core."], "structure": {"cell": {"a": 3.591, "c": 13.923}, "sites": [["Fr", "2c", "1/3", "2/3", 0.25], ["Tb", "2a", 0, 0, 0], ["O", "4f", "1/3", "2/3", 0.5801]], "relaxed_in": "r²SCAN", "starting_structure": "a guess, made by putting other elements into another crystal's structure, with its cell estimated from like compounds, by learned potentials and a fit to DFT's volumes"}, "values": {"electron_mass_mₑ": 0.42, "electron_masses_by_direction_mₑ": {"in the ab plane": 0.35, "along c": 0.75}, "electron_density_of_states_mass_mₑ": 1.1, "effective_density_of_conduction_states_at_300_K_per_cm3": 2.9e+19, "conduction_bottom_at": "M", "distance_to_the_next_conduction_band_eV": 0.34, "hole_mass_mₑ": 1.3, "hole_masses_by_direction_mₑ": {"in the ab plane": 2.5, "along c": 0.64}, "hole_density_of_states_mass_mₑ": 1.4, "effective_density_of_valence_states_at_300_K_per_cm3": 4.4e+19, "valence_top_at": "Γ", "distance_to_the_next_valence_band_eV": 0.17}, "ground_state": {"method": "r²SCAN", "program": "our DFT code", "energy_above_hull_meV_per_atom": 24, "magnetic_order_without_4f_moments": "none"}, "run_times": {"this_property": ["Our DFT code, r²SCAN single point with band energies, 3 runs (8 atoms, 98 k-points): from 18 s (bands at 38 k-points) to 38 s (bands at 153 k-points) on 4 vCPUs (Intel Xeon), summing to 86 s.", "Our DFT code, r²SCAN single point with band energies, 3 runs (8 atoms, 98 k-points): from 6 s (bands at 320 k-points) to 8 s (bands at 237 k-points) on 16 vCPUs, summing to 21 s.", "BoltzTraP2, band interpolation and Boltzmann transport (8 atoms, 8 bands, 549 irreducible k-points): 32 s on 4 vCPUs (AMD EPYC).", "Together these used 13 vCPU-minutes."]}}